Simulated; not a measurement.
{"step": "IrF6* → IrF5* + F*", "covered_by": "N(CH3)2*, 6 in the cell, or 3.8 a nm²", "face": "IrSi(011)", "about": "Part of a network of reactions for the thermal atomic layer deposition of IrSi on itself. The slab was cut from the crystal at rev-vdW-DF2's lattice (a = 5.556, b = 3.295, c = 6.265 Å), and is 7.4 Å thick, with its lowest 50% of atoms held and Si outermost. In rev-vdW-DF2 it had the lowest surface energy, by only 1 to 3%, of 38 endings of 9 low-index faces that aren't polar, each in its smallest cell, at chemical potentials midway between those of the film's equilibria with its two neighbouring solids. In rev-vdW-DF2's tests of this slab with Cl, CO and an adatom, a finer k-mesh than the energies' moved an energy of adsorption by up to 0.03 eV (1.6%), and more held layers by 0.07 eV (4.1%), where the percentages are of those energies' mean size.", "method": "Plane-wave PAW DFT in our DFT code. rev-vdW-DF2 made the structures and vibrations, from starts that learned potentials proposed, and r²SCAN+rVV10, optB88-vdW and RPBE are single points on those structures. optB88-vdW is close kin to rev-vdW-DF2, so their agreement shows little. RPBE has no dispersion, so it binds large fragments too weakly, to the slab and to each other. A star marks what is adsorbed. Energies are electronic, with no zero-point energy unless they say so. PET-MAD ran with D3 dispersion. The slab is Ir48Si48, with its lowest 48 atoms held, in a cell of 1.57 nm² by 25 Å, with a dipole correction. Its k-mesh is 2×2 shifted for structures and 2×2 shifted for energies, which are extrapolated from a Gaussian smearing of 0.2 eV. Each energy had a search for lower electronic states. rev-vdW-DF2's also tested for a magnet, and the other methods have spin only where it found one. In a bond or a structure the slab's atoms are marked (s) and the layer's (l), and z is from the slab's highest atom under the layer alone. Atoms count as bonded within 1.22 times the sum of their covalent radii plus 0.1 Å, and hollows of different stacking aren't told apart. Wavenumbers are with the slab held still, so by the reduced mass the stretch of a bond to one of its atoms is too low, by up to about half where that atom is much the lighter. The layer is held still too, so the stretch of a heavy atom's bond to one of its light atoms can be several times too low. The layer's copies are spectators, and whatever the equation names is added to them. Every structure has that same count, which stay whole on the slab but are arranged anew, and its energy is taken against the layer alone, as its own search arranged it, which needn't be the lowest way. What is added can squeeze the spectators into the rest of a small cell, which can cost more than on a wide face at this coverage. Only a metal atom that is added, bare or in a complex, may bond to spectators, and not if one of its ligands is their like. Any other bond to one counts as another species, and so as another step. Whether such a layer would form, or last at a process's temperature, isn't tested here. Each reactant and product is at its lowest found, in a cell of its own with the whole layer. But IrF6* was sought by landing the free molecule, so a lower form may lie behind a barrier. A path may pass through such a form, and the values still count from the given one.", "the_layer_alone_in_rev-vdW-DF2": {"copies_by_their_bonds": {"N to 1 Si": 6}}, "search": "The learned potential PET-MAD began 18 scans and 40 guesses with the bonds half made, tried tops in 64 further arrangements of the spectators, and refined the lowest. DFT tried 3 of its lowest paths, and a lower one may exist. Moves between sites, of the spectators too, are taken to be faster than the step.", "known_errors": ["Against 15 barriers of small molecules on Ru, Rh, Ir and NiAl, derived from measurements (three are those of functionals that match molecular beams, one of them RPBE), the mean absolute error was 0.41 eV (46% of the mean size) in rev-vdW-DF2, 0.50 (55%) in r²SCAN+rVV10, 0.35 (39%) in optB88-vdW and 0.16 (18%) in RPBE. On average rev-vdW-DF2 put the 7 from the gas 0.56 eV (77%) too low, the 5 splittings on the surface 0.29 eV (31%) too low and the 3 recombinations 0.28 eV (22%) too high. In rev-vdW-DF2, 29 differences between them of over 0.2 eV (0.87 on average) were 58% off, and 86% had the right sign. So rev-vdW-DF2 missed our pass mark (0.2 eV and 25%, with differences under 50% off and 85% right in sign). RPBE met it. Trends between faces are barely tested. No measured case had a halogen, a precursor or a large ligand, or was on Mo or a silicide.", "In all 26 whole reactions that were checked against tabulated enthalpies (of metal halides, carbonyls and RuO₄), all four methods put the way from the gaseous precursor to the film too far uphill, by a mean 1.6 to 1.9 eV a molecule (47% to 57% of the mean size). Their spread doesn't show this error, and how it's shared among the steps is unknown.", "That check is of clean faces. Among spectators only two values were checked, water's binding among O on Ru and CO's barrier to burning among O on Rh (with 0.44 of a layer, against the measured 0.5), and the mean absolute error was 0.18 eV (20% of the mean size) in rev-vdW-DF2, 0.33 (37%) in r²SCAN+rVV10, 0.18 (21%) in optB88-vdW and 0.27 (30%) in RPBE. These are too few for a pass.", "A lower arrangement may exist. A fragment that is no step's reactant has seldom had such a start.", "Of 161 random states and tops on covered faces, a search twice as long from another seed found one lower by over 0.1 eV for 29 (18%), by 1.12 eV at most, and only a higher one for 25. It found one for 1 of the 2 that had none.", "In 14 random cases with no spin in the narrower cells, VASP's r²SCAN+rVV10 gave the saddles' heights over their two ends within 0.008 eV of this program's on average (1.0% of their mean size), and 0.04 eV at worst."], "outcome": "The top is a saddle that was converged on DFT's forces, with a negative curvature along its mode. DFT relaxations from its two sides gave the structures before and after it. Those could stop at 0.05 eV/Å, so either may be a shelf and no true minimum.", "top_above_the_reactants_eV": {"covered": {"rev-vdW-DF2": 0.43, "r²SCAN+rVV10": 0.4, "optB88-vdW": 0.41, "RPBE": 0.73, "range": "0.33 eV, 67% of their mean size (0.03 eV without RPBE)"}}, "top_above_the_free_molecule_eV": {"covered": {"rev-vdW-DF2": -4.28, "r²SCAN+rVV10": -4.81, "optB88-vdW": -4.74, "RPBE": -2.4, "range": "2.41 eV, 59% of their mean size (0.53 eV without RPBE)", "signs": "agree"}, "clean": {"rev-vdW-DF2": -4.21, "r²SCAN+rVV10": -4.66, "optB88-vdW": -4.45, "RPBE": -3.12}}, "rise_of_the_top_from_the_clean_face_eV": {"rev-vdW-DF2": -0.06, "r²SCAN+rVV10": -0.15, "optB88-vdW": -0.29, "RPBE": 0.72, "range": "1.01 eV, 331% of their mean size (0.23 eV without RPBE)", "signs": "differ, but only by RPBE's"}, "rates": {"about": "By transition-state theory, at kT/h over the highest in free energy of the top and the two sides, with no tunnelling, diffusion or count of equivalent paths. Where two fragments meet, a constant is per site, and is to be multiplied by both coverages. The adsorbate's atoms vibrate harmonically on a rigid slab, with imaginary modes and those under 50 cm⁻¹ raised to that, which understates the entropy of what is loosely bound. They leave out the layer's own vibrations and the entropy of its arrangements. The products apart have no energy here, so no rise to them is counted.", "°C": [200, 300, 400], "forward": {"rev-vdW-DF2_zero_point_change_to_the_top_eV": 0.0, "rev-vdW-DF2_prefactor_over_the_top_at_300_°C_per_s": "1.9e+12", "log10_rate_constant_per_s": {"rev-vdW-DF2": [7.6, 8.5, 9.0], "r²SCAN+rVV10": [8.0, 8.8, 9.3], "optB88-vdW": [7.9, 8.7, 9.2], "RPBE": [4.4, 5.8, 6.8], "range": [3.6, 3.0, 2.5], "range_without_RPBE": [0.4, 0.3, 0.3]}}, "from_the_gas": {"about": "Of an ideal gas that is trapped at every collision, and then either leaves or takes this step, on 15 sites a nm². It assumes a free way to where the path begins, which may be a ready hole in the layer, so the real chance may be orders of magnitude lower.", "collisions_per_site_and_s_at_10_Pa": [4600.0, 4200.0, 3900.0], "log10_chance_per_collision_if_the_way_in_is_free": {"rev-vdW-DF2": [0.0, 0.0, 0.0], "r²SCAN+rVV10": [0.0, 0.0, 0.0], "optB88-vdW": [0.0, 0.0, 0.0], "RPBE": [0.0, 0.0, 0.0], "range": [0.0, 0.0, 0.0], "range_without_RPBE": [0.0, 0.0, 0.0]}}}, "in_rev-vdW-DF2": {"apart": {"IrF6*": "F to 1 Si (×2)"}, "along_the_path": {"before": {"eV_against_the_top_on_the_structures_mesh": -0.3, "parting_Ir1–F4_Å": 2.19, "bonded": "F to 1 Si (×2)"}, "top": {"eV_against_the_top_on_the_structures_mesh": 0.0, "parting_Ir1–F4_Å": 2.59, "bonded": "F to 1 Si (×2)"}, "after": {"eV_against_the_top_on_the_structures_mesh": -0.6, "parting_Ir1–F4_Å": 3.21, "bonded": "Ir to 1 Ir and 2 Si; F to 1 Si (×2)"}}, "at_the_top": {"bonds_to_the_slab_Å": {"F4–Si(s)": [1.63], "F6–Si(s)": [1.69]}, "own_bonds_Å": {"Ir1–F2": 2.05, "Ir1–F3": 1.91, "Ir1–F5": 1.91, "Ir1–F6": 2.12, "Ir1–F7": 1.93}, "bader_charge_e": -2.29, "bader_charges_e": {"Ir1": 1.67, "F2": -0.65, "F3": -0.52, "F4": -0.85, "F5": -0.57, "F6": -0.81, "F7": -0.58}, "work_function_eV": {"the_layer_alone": 3.96, "with_it": 4.96}, "wavenumbers_cm-1": "81i 54 62 80 100 118 136 172 189 197 220 243 251 287 386 415 532 559 575 592 615", "to_the_nearest_spectators_Å": ["F6–H(l) 2.31", "F5–H(l) 2.32", "F2–H(l) 2.41"], "structure_Å": "Ir1 0.00 0.00 2.16; F2 -1.59 1.06 1.41; F3 -1.38 -0.50 3.37; F4 2.45 0.55 1.50; F5 0.51 1.64 2.98; F6 -0.44 -1.96 1.48; F7 1.32 -1.02 3.13; Si(s) 2.30 0.68 -0.12; Si(s) -0.31 -1.98 -0.20; H(l) -2.27 -3.29 1.97; H(l) 2.57 2.72 3.06; H(l) -3.58 -0.04 2.21"}}, "notes": ["On the clean face, the saddle's mode hardly changes the reacting Ir–F distance, so it's mainly another motion, such as a turn, a slide or an approach to the slab."], "doubts": ["The barrier to getting through the layer from the gas has no estimate here, and may be what limits this step."], "run_times": ["a search for a fragment's layers with the learned potential PET-MAD (177 atoms): 5,671 s on 16 vCPUs (AMD EPYC).", "anneals by molecular dynamics, and relaxations with a learned potential, and not DFT (150 atoms): 94 s on one shared H100.", "relaxations with a learned potential, and not DFT (150 atoms): 2 s on one shared H100.", "rev-vdW-DF2 relaxation of a slab in our DFT code, 5 runs (150 atoms): 131 to 405 s each on 16 vCPUs (AMD EPYC, Intel Xeon).", "rev-vdW-DF2 single point on a slab in our DFT code, with a search for lower electronic states, 3 runs (150 to 157 atoms): 42 to 640 s each on 16 vCPUs (AMD EPYC).", "a search for a fragment's poses with the learned potential PET-MAD (103 atoms): 620 s on 16 vCPUs (AMD EPYC).", "a search for a step's saddles with the learned potential PET-MAD, 2 runs (103 to 157 atoms): 1,423 to 2,632 s each on 16 vCPUs (AMD EPYC).", "a search for a fragment's poses among spectators with the learned potential PET-MAD (157 atoms): 665 s on 16 vCPUs (AMD EPYC).", "rev-vdW-DF2 search for a saddle and its ends in our DFT code, with the learned potential PET-MAD choosing the steps (157 atoms): 2,040 s on 16 vCPUs (Intel Xeon).", "r²SCAN+rVV10 single point on a slab in our DFT code, with a search for lower electronic states, 2 runs (150 to 157 atoms): 147 to 207 s each on 16 vCPUs (AMD EPYC).", "optB88-vdW single point on a slab in our DFT code, with a search for lower electronic states, 2 runs (150 to 157 atoms): 67 to 71 s each on 16 vCPUs (AMD EPYC, Intel Xeon).", "RPBE single point on a slab in our DFT code, with a search for lower electronic states, 2 runs (150 to 157 atoms): 29 to 58 s each on 16 vCPUs (AMD EPYC, Intel Xeon).", "rev-vdW-DF2 force constants of an adsorbate by finite differences in our DFT code, 2 runs (157 atoms): 566 to 705 s each on 16 vCPUs (Intel Xeon)."]}